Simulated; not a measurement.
{"formula": "Ag3Sn", "space_group": "Pmmn", "property": "surface energy and work function", "of": {"face": "(0 0 1)", "termination": "2 Ag, with AgSn at 0.87 Å beneath it as cut"}, "method": {"name": "r²SCAN on a slab", "program": "dft", "known_error": "In our r²SCAN tests, work functions were 0.2 eV too low on average and up to 0.7 (37 faces of 16 crystals), and five elements' mean surface energies within 21% of measurement; compounds' are untested."}, "notes": ["The surface stress is rough: in our test on one face of a metal, it went from 0.8 to 1.9 N/m with the mesh and the thickness.", "The cut breaks 27.7 Ag–Ag (2.94 to 2.96 Å) and 13.9 Ag–Sn (2.99 Å) bonds per nm², for the two new faces together.", "The slab is bare and stoichiometric. A learned potential (PET-OMat) chose its cut and starting positions, from which r²SCAN relaxed it. A reconstruction may have been missed, and no other thickness was tried.", "The values leave out spin–orbit coupling.", "The remaining notes are on the crystal's structure and ground state.", "r²SCAN puts grey tin, the reference for Sn, about 0.1 eV per atom too far below white tin, the metal (against the real difference in Mehl et al., arXiv:2010.07168). So a metal's formation energy can be about 0.1 eV too high for each Sn atom, as our fit to measured intermetallics also finds, with a wide scatter. That changes its energy above the hull only where elemental Sn is a competing phase."], "structure": {"origin_choice": 2, "cell": {"a": 4.802, "b": 6.005, "c": 5.22}, "sites": [["Ag", "2a", 0.25, 0.25, 0.1736], ["Ag", "4e", 0.25, 0.0004, 0.6623], ["Sn", "2b", 0.25, 0.75, 0.1676]], "relaxed_in": "r²SCAN", "starting_structure": "a measured one from the Crystallography Open Database", "slab": {"atoms": 24, "thickness_A": 15.7, "surface_cell": {"a": 4.8, "b": 6.0, "gamma": 90.0}}}, "values": {"surface_energy_J_per_m2": 0.68, "work_function_eV": 4.3, "tensile_surface_stress_averaged_over_directions_N_per_m": 0.6, "outer_atoms_move_out_from_slab_middle_A": {"Ag": -0.26}}, "ground_state": {"method": "r²SCAN", "program": "dft", "energy_above_hull_meV_per_atom": 19, "magnetic_order": "none"}, "notes_on_the_results": {"notes": ["Another cut of this face gives 0.68 J/m²."]}, "run_times": {"this_property": ["The learned potential PET-OMat, first guess at the structure, which DFT may not use (8 atoms): 10 s on 4 vCPUs (AMD EPYC).", "The learned potential PET-OMat, screening and relaxations of candidate slabs, 3 runs (at most 112 atoms): from 12 s (1 face) to 87 s (12 faces) on 16 vCPUs (AMD EPYC), summing to 2.2 min.", "r²SCAN relaxation in a fixed cell, 6 runs (cell with vacuum): from 1.8 min (24 atoms, 42 k-points, 3 steps) to 34 min (48 atoms, 32 k-points, 4 steps) on 16 vCPUs, summing to 51 min.", "r²SCAN single point, 10 runs: from 9 s (8 atoms, 1,386 k-points) to 13 min (48 atoms, 72 k-points, cell with vacuum) on 16 vCPUs, summing to 28 min.", "Together these used 22 vCPU-hours.", "These runs were for 6 cuts of its faces together."]}}